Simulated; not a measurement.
{"formula": "RbAg2SbS4", "space_group": "P3_221", "property": "the gap and the moments in HISS, a hybrid with two range separations", "method": {"name": "a middle-range hybrid, starting from the crystal as relaxed in r²SCAN+rVV10", "program": "dft", "run_in": "HISS", "in_general": "HISS has exact exchange only at middle range (Lucero et al., 2012). Spin–orbit coupling and zero-point motion are left out. Allowing for those, in our tests it usually beat HSE06 in main-group semiconductors above 1.5 eV (tetrahedral ones mostly within 0.3), copper and silver halides, and wide-gap ionic crystals, though there it stays too narrow. Narrower gaps were too wide, and transition-metal oxides' by up to 3 eV. The DFT code gives the levels and the moments, and our own scripts find the band edges among them.", "caveats": ["The authors of HISS fitted its three parameters partly to the band gaps of a small set of solids, and this crystal may have been among them."]}, "notes": ["The DFT code calculated the crystal as relaxed in r²SCAN+rVV10, with no atom moved, in HISS, which has exact exchange only at middle range, on PBE: at most 36%, where two electrons are 0.8 Å apart, and none where they meet or are far apart."], "structure": {"cell": {"a": 6.617, "c": 16.616}, "sites": [["Rb", "3a", 0.4462, 0, "2/3"], ["Ag", "6c", 0.0952, 0.3912, 0.5719], ["Sb", "3b", 0.2795, 0, "1/6"], ["S", "6c", 0.0189, 0.4969, 0.948], ["S", "6c", 0.0948, 0.7605, 0.5071]], "relaxed_in": "r²SCAN+rVV10", "starting_structure": "a measured one from the Crystallography Open Database"}, "values": {"band_gap_by_HISS_in_eV": 2.24, "excess_of_the_least_direct_gap_over_the_band_gap_by_HISS_in_eV": 0.12}, "notes_on_the_results": {"notes": ["Band gap (HISS): 2.24 eV, indirect, from A to Γ. At their nearest, the two edges' k-points lie 0.19 Å⁻¹ apart. The least direct gap is 2.37 eV, at a point near k = (0, 0, 0.09). r²SCAN+rVV10's own gap is 1.03 eV, and its least direct gap is 1.15 eV. Here k is in the reciprocal axes of the conventional cell."]}, "run_times": {"this_calculation": ["HISS single point with band energies (24 atoms, 36 k-points, bands at 4 k-points): 2.5 min on 32 vCPUs (AMD EPYC)."]}}